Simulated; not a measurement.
{"case": "Sn in place of Ga at the interface of Pd(001) on GaAs(001)", "method": "The results below are calculated by density functional theory, and not measured. Each follows the name of its functional. The learned potential PET-MAD relaxed 66 starting structures. From its lowest and displacements of the best, r²SCAN in our DFT code (PAW, 500 eV, Gaussian smearing of 0.1 eV) relaxed 13 to 0.02 eV/Å on a shifted 3×3 k-mesh, and gave the listed sites' values on 5×5. The slab has a dipole correction. Its two ends are held, at the distance that PET-MAD's relaxation or else the clean cell gave, unless r²SCAN's stress across it was over 0.3 GPa and so reset that. HSE06, also in our DFT code, ran on the whole cell at r²SCAN's structures. Its value is its difference from r²SCAN on 2×2, added to r²SCAN's. Taking that on 2×2 with another shift instead moves the energies and shifts that are given by up to 0.05 eV. For 3 of HSE06's sites our DFT code warned that a state with a gap or unpaired electrons might lie lower, which wasn't pursued. Band edges are the bulk crystal's in the same functional, placed in the cell by the potential at its atoms. For the lower density, only each region's lowest site, and any undistorted rival of a distorted one, were relaxed again by r²SCAN in a wider cell, with spin where they had it and values on 3×3. The meshes leave a change of under about 0.03 eV between the densities unresolved. A site has spin only where a moment is given. Nothing has spin–orbit coupling.", "check_against_measurements": "Too few measurements were found to check this method on compounds: r²SCAN missed 5 measured shifts of the barrier, all but one by hydrogen at an unknown density, by 0.06 eV (root mean square), against 0.14 eV for guessing no change. At contacts on Si and Ge the same method failed its checks of both segregation energies and shifts. No measurement tested a segregation or partition energy at a contact on a compound, which site is lowest, the barriers themselves, or any value in HSE06 or at the lower density.", "numerical_checks": "In 24 cases at contacts, r²SCAN single points in VASP came within 0.08 eV of our DFT code's for one segregation energy each and any shift, and a finer k-mesh moved those by up to 0.04 eV. A longer search found no lower site for that energy but for a form of Se in Si that only a dense sheet can take. A slab thinner by a fifth moved four dopants' energies at one contact by up to 0.07 eV from the semiconductor's interior and 0.13 eV from the metal's.", "limits": "This is one ordered interface at 0 K, with one dopant atom in each cell. It has no steps, dislocations, vacancies, clusters or second phases, which can dominate a real sample, and nothing tests whether so much of the dopant would dissolve.", "interface": "Calculated figures here are r²SCAN's, unless another method is named. Pd (fcc, space group Fm-3m, with a = 3.91 Å before straining) is laid with its (001) face on GaAs(001), and its [1 0 0] direction along the semiconductor's [1 1 0]. The semiconductor has r²SCAN's own lattice, and the contact is strained to fit it, by +2.5% both along that direction and across it. This orientation was picked because it fits a small cell, and needn't be the one in which a real film grows. The GaAs ends in a plane of 4 Ga. The next plane has 8 Pd, and the one over it 8 Pd. The bonds from the semiconductor to the contact, up to 1.2 times the sum of the covalent radii, are 16 Ga–Pd of 2.49 to 2.51 Å and 2 As–Pd of 2.73 Å. The slab has 30 Å of the semiconductor under 15 Å of the contact. The contact's far face is held on the strained crystal's sites, and is bare. The clean slab is calculated without spin, though r²SCAN would give the contact moments of up to 0.5 μB an atom, which the real metal lacks. Hydrogen closes 6 of the 8 bonds of the semiconductor's far face, and lone pairs fill the rest. The learned potential PET-MAD searched over where each crystal ends and how the two lie, with single atoms of Pd added or removed, and r²SCAN relaxed 3 of its lowest structures. The lowest that stayed abrupt was taken, with chemical potentials in the middle of their range. Short anneals with that potential then found no lower arrangement of the same atoms. The search may have missed a lower structure, and kept only abrupt ones, so any mixing or further reaction of the two crystals is left out. The structure wasn't compared with a measured one.", "definitions": "The segregation energy is that of the cell with Sn on the lowest site found at the interface, less that with it on the lowest found in one side's interior, both in place of Ga. It is negative where the dopant prefers the interface, which reaches from about 3.9 Å under the boundary to 3.6 Å over it. The boundary is the height at which GaAs, below, meets Pd. The energies in sites count from that lowest site at the interface. Every cell is neutral and has one dopant, so in an interior too the dopants form a sheet. Its carriers can pass to the other side, 1 to 2 nm away, so that reference isn't a bulk crystal's at a set Fermi level. The shift is the doped cell's barrier for electrons less the clean cell's, from the electrostatic potential at the deep atoms of each side, so that it includes any band bending in the first 1 to 2 nm. The barrier for holes changes by as much the other way. A barrier lies between the Fermi level and a band edge of bulk GaAs, and is negative where the Fermi level is in that band. It wasn't tried in place of As or Pd or as an interstitial, where it may lie lower.", "warnings": ["HSE06 had a coarse k-mesh here, on which other contacts' shifts were up to about 0.1 eV off.", "Inside GaAs the dopant trades some charge with Pd, which lowers that reference by an amount that depends on its depth and density.", "Some of these results are doubtful; see the notes after them."], "dopant_density_in_1e14_per_cm2": 1.56, "segregation_energy_eV": {"from the interior of GaAs": {"r2SCAN": -1.32, "HSE06": -1.34}}, "electron_barrier_shift_eV": {"r2SCAN": 0.01, "HSE06": 0.01}, "lowest_site_at_the_interface": {"relaxed_in": "r2SCAN", "place": "the first atomic layer of GaAs", "sort": "in place of Ga", "height_over_the_boundary_A": -0.8, "neighbours": "4 Pd at 2.61 to 2.67 Å and 2 As at 2.62 to 2.66 Å", "replaces_atom": 82}, "barriers_eV": {"r2SCAN": {"clean": {"for electrons": 0.55, "for holes": 0.41}, "doped": {"for electrons": 0.56, "for holes": 0.4}}, "HSE06": {"clean": {"for electrons": 0.79, "for holes": 0.56}, "doped": {"for electrons": 0.8, "for holes": 0.55}}}, "at_a_lower_density_in_r2SCAN": {"dopant_density_in_1e14_per_cm2": 0.78, "segregation_energy_eV": {"from the interior of GaAs": -1.06}, "electron_barrier_shift_eV": 0.0, "neighbours_at_the_interface": "4 Pd at 2.60 to 2.67 Å and 2 As at 2.63 to 2.64 Å"}, "sites": [{"relaxed_in": "r2SCAN", "place": "the interior of GaAs", "sort": "in place of Ga", "height_over_the_boundary_A": -14.9, "neighbours": "4 As at 2.62 to 2.64 Å", "replaces_atom": 39, "counts_as_the_interface": false, "energy_eV": {"r2SCAN": 1.32, "HSE06": 1.34}, "raises_the_upper_ends_levels_against_the_lowers_by_eV": {"r2SCAN": 1.11}}, {"relaxed_in": "r2SCAN", "place": "the seventh atomic layer of GaAs", "sort": "in place of Ga", "height_over_the_boundary_A": -9.2, "neighbours": "4 As at 2.60 to 2.62 Å", "replaces_atom": 65, "counts_as_the_interface": false, "energy_eV": {"r2SCAN": 1.01}, "raises_the_upper_ends_levels_against_the_lowers_by_eV": {"r2SCAN": 1.02}}, {"relaxed_in": "r2SCAN", "place": "the third atomic layer of GaAs", "sort": "in place of Ga", "height_over_the_boundary_A": -3.4, "neighbours": "4 As at 2.61 to 2.63 Å", "replaces_atom": 80, "counts_as_the_interface": true, "energy_eV": {"r2SCAN": 0.45, "HSE06": 0.39}, "electron_barrier_shift_eV": {"r2SCAN": -0.31, "HSE06": -0.38}}, {"relaxed_in": "r2SCAN", "place": "the first atomic layer of GaAs", "sort": "in place of Ga", "height_over_the_boundary_A": -0.8, "neighbours": "4 Pd at 2.61 to 2.67 Å and 2 As at 2.62 to 2.66 Å", "replaces_atom": 82, "counts_as_the_interface": true, "energy_eV": {"r2SCAN": 0.0, "HSE06": 0.0}, "electron_barrier_shift_eV": {"r2SCAN": 0.01, "HSE06": 0.01}}], "change_in_an_electrons_potential_energy": {"about": "In r²SCAN, with the dopant on that lowest site: the median over the other atoms in slices of 4 Å, against the deep atoms of GaAs.", "height_over_the_boundary_A": [-30, -26, -22, -18, -14, -10, -6, -2, 2, 6, 9, 14], "eV": [0.0, 0.0, 0.0, 0.0, 0.0, 0.0, 0.0, 0.01, -0.01, -0.01, -0.01, -0.01]}, "structures": {"about": "Cartesian positions in Å, both relaxed in r²SCAN. The doped one has the lowest site at the interface, and began from PET-MAD's relaxed structure. Atoms count from 1.", "cell": [[8.0141, 0.0, 0.0], [0.0, 8.0141, 0.0], [0.0, 0.0, 60.3954]], "boundary_z": 38.11, "held_atoms": [1, 2, 8, 9, 15, 16, 22, 23, 29, 30, 31, 32, 33, 34, 123, 124, 129, 130, 135, 136, 141, 142, 147, 148, 153, 154, 159, 160, 165, 166], "clean": ["As 1.993 0.056 7.398", "Ga 4.170 4.029 9.005", "As 3.997 6.028 10.418", "Ga 6.000 1.987 11.835", "As 6.000 4.011 13.237", "Ga 8.012 0.005 14.670", "As 8.003 2.008 16.088", "As 1.992 3.876 7.787", "Ga 3.823 0.022 9.005", "As 3.997 2.021 10.418", "Ga 6.000 6.035 11.837", "As 6.000 0.005 13.268", "Ga 7.995 4.012 14.670", "As 8.003 6.015 16.088", "As 6.001 7.883 7.787", "Ga 7.829 4.029 9.005", "As 8.004 6.028 10.418", "Ga 1.993 2.028 11.837", "As 1.993 4.012 13.269", "Ga 3.988 0.005 14.670", "As 3.997 2.009 16.088", "As 6.000 4.062 7.398", "Ga 0.164 0.022 9.005", "As 8.004 2.021 10.418", "Ga 1.993 5.994 11.836", "As 1.993 0.004 13.238", "Ga 4.006 4.012 14.670", "As 3.997 6.016 16.088", "H 1.991 6.561 7.277", "H 1.995 4.652 6.500", "H 1.991 2.508 7.155", "H 6.002 6.514 7.157", "H 6.001 0.644 6.500", "H 6.000 2.554 7.277", "Ga 1.993 6.013 17.504", "As 1.993 0.005 18.920", "Ga 3.997 4.012 20.340", "As 3.995 6.015 21.758", "Ga 6.001 2.008 23.172", "As 6.001 4.011 24.589", "Ga 8.000 0.004 26.012", "As 7.997 2.008 27.430", "Ga 1.994 6.014 28.832", "As 1.994 0.004 30.244", "Ga 3.975 4.011 31.685", "Ga 1.993 2.011 17.505", "As 1.993 4.012 18.924", "Ga 3.995 0.005 20.340", "As 3.995 2.008 21.758", "Ga 6.001 6.015 23.173", "As 6.001 0.004 24.589", "Ga 7.999 4.011 26.012", "As 7.997 6.015 27.430", "Ga 1.994 2.008 28.832", "As 1.994 4.011 30.244", "Ga 3.975 0.004 31.685", "Ga 6.000 6.018 17.506", "As 6.000 0.005 18.926", "Ga 8.004 4.012 20.340", "As 8.006 6.015 21.758", "Ga 1.994 2.008 23.179", "As 1.994 4.011 24.599", "Ga 4.002 0.004 26.012", "As 4.005 2.008 27.430", "Ga 6.001 6.015 28.863", "As 6.001 0.004 30.288", "Ga 0.013 4.011 31.685", "Ga 6.000 2.006 17.506", "As 6.000 4.012 18.922", "Ga 8.006 0.005 20.340", "As 8.006 2.008 21.758", "Ga 1.994 6.015 23.179", "As 1.994 0.004 24.598", "Ga 4.002 4.011 26.012", "As 4.005 6.015 27.430", "Ga 6.001 2.008 28.863", "As 6.001 4.011 30.288", "Ga 0.013 0.004 31.685", "As 3.958 6.014 33.103", "Ga 6.001 2.007 34.446", "As 6.001 4.011 35.834", "Ga 7.901 0.003 37.393", "Pd 1.994 4.010 38.749", "Pd 0.041 4.011 40.828", "Pd 6.001 4.011 42.706", "Pd 7.985 2.007 38.900", "Pd 6.001 2.007 40.862", "Pd 3.982 2.007 42.709", "As 3.958 2.007 33.103", "Ga 6.001 6.014 34.446", "As 6.001 0.004 35.834", "Ga 7.901 4.011 37.393", "Pd 1.994 0.004 38.749", "Pd 0.041 0.004 40.828", "Pd 6.001 0.004 42.706", "Pd 7.985 6.014 38.901", "Pd 6.001 6.014 40.862", "Pd 3.982 6.014 42.709", "As 0.030 6.014 33.103", "Ga 1.994 2.007 34.602", "As 1.994 4.011 36.028", "Ga 4.101 0.003 37.393", "Pd 6.001 4.011 38.994", "Pd 3.948 4.011 40.828", "Pd 1.994 4.011 42.726", "Pd 4.018 2.007 38.900", "Pd 1.994 2.007 40.792", "Pd 0.006 2.007 42.709", "As 0.030 2.007 33.103", "Ga 1.994 6.014 34.602", "As 1.994 0.004 36.028", "Ga 4.101 4.011 37.393", "Pd 6.001 0.004 38.994", "Pd 3.948 0.004 40.828", "Pd 1.994 0.004 42.726", "Pd 4.018 6.014 38.901", "Pd 1.994 6.014 40.792", "Pd 0.006 6.014 42.709", "Pd 8.005 4.010 44.576", "Pd 6.001 4.010 46.434", "Pd 4.000 4.010 48.311", "Pd 1.995 4.010 50.174", "Pd 8.005 4.010 52.024", "Pd 6.000 4.010 53.895", "Pd 6.001 2.007 44.566", "Pd 4.003 2.007 46.442", "Pd 1.994 2.007 48.308", "Pd 8.005 2.006 50.171", "Pd 6.001 2.006 52.024", "Pd 3.997 2.006 53.895", "Pd 8.005 0.003 44.576", "Pd 6.001 0.003 46.434", "Pd 4.000 0.003 48.311", "Pd 1.995 0.003 50.174", "Pd 8.005 0.003 52.024", "Pd 6.000 0.003 53.895", "Pd 6.001 6.014 44.566", "Pd 4.003 6.014 46.442", "Pd 1.994 6.014 48.308", "Pd 8.005 6.014 50.171", "Pd 6.001 6.013 52.024", "Pd 3.997 6.013 53.895", "Pd 3.998 4.010 44.576", "Pd 1.994 4.010 46.443", "Pd 8.003 4.010 48.311", "Pd 6.002 4.010 50.176", "Pd 3.998 4.010 52.024", "Pd 1.993 4.010 53.895", "Pd 1.994 2.007 44.590", "Pd 8.000 2.007 46.442", "Pd 6.002 2.007 48.309", "Pd 3.998 2.006 50.171", "Pd 1.994 2.006 52.024", "Pd 8.004 2.006 53.895", "Pd 3.998 0.003 44.576", "Pd 1.994 0.003 46.443", "Pd 8.003 0.003 48.311", "Pd 6.002 0.003 50.176", "Pd 3.998 0.003 52.024", "Pd 1.993 0.003 53.895", "Pd 1.994 6.014 44.590", "Pd 8.000 6.014 46.442", "Pd 6.002 6.014 48.309", "Pd 3.998 6.014 50.171", "Pd 1.994 6.013 52.024", "Pd 8.004 6.013 53.895"], "doped": ["As 1.993 0.056 7.212", "Ga 4.170 4.029 8.819", "As 3.995 6.028 10.232", "Ga 5.998 1.987 11.650", "As 5.997 4.010 13.052", "Ga 8.009 0.005 14.485", "As 8.000 2.008 15.903", "As 1.992 3.876 7.601", "Ga 3.823 0.022 8.819", "As 3.995 2.021 10.232", "Ga 5.998 6.034 11.651", "As 5.997 0.004 13.083", "Ga 7.991 4.012 14.486", "As 7.999 6.016 15.903", "As 6.001 7.883 7.601", "Ga 7.829 4.029 8.819", "As 8.002 6.028 10.232", "Ga 1.991 2.027 11.652", "As 1.990 4.011 13.084", "Ga 3.985 0.005 14.486", "As 3.993 2.008 15.904", "As 6.000 4.062 7.212", "Ga 0.164 0.022 8.819", "As 8.002 2.021 10.232", "Ga 1.991 5.994 11.650", "As 1.990 0.003 13.053", "Ga 4.003 4.012 14.486", "As 3.993 6.016 15.904", "H 1.991 6.561 7.091", "H 1.995 4.652 6.314", "H 1.991 2.508 6.969", "H 6.002 6.514 6.971", "H 6.001 0.644 6.314", "H 6.000 2.554 7.092", "Ga 1.989 6.013 17.321", "As 1.988 0.004 18.737", "Ga 3.991 4.012 20.156", "As 3.989 6.014 21.575", "Ga 5.993 2.009 22.990", "As 5.992 4.011 24.409", "Ga 7.991 0.004 25.824", "As 7.987 2.004 27.245", "Ga 1.981 6.019 28.651", "As 1.982 0.004 30.072", "Ga 3.962 4.011 31.473", "Ga 1.989 2.010 17.321", "As 1.988 4.012 18.740", "Ga 3.989 0.004 20.158", "As 3.989 2.009 21.575", "Ga 5.993 6.014 22.990", "As 5.991 0.004 24.405", "Ga 7.991 4.011 25.832", "As 7.987 6.019 27.245", "Ga 1.981 2.002 28.650", "As 1.974 4.011 30.051", "Ga 3.964 0.003 31.515", "Ga 5.996 6.018 17.323", "As 5.995 0.005 18.743", "Ga 7.998 4.012 20.158", "As 7.999 6.014 21.577", "Ga 1.988 2.009 22.998", "As 1.987 4.011 24.420", "Ga 3.994 0.004 25.831", "As 3.996 2.005 27.252", "Ga 5.995 6.019 28.684", "As 5.994 0.004 30.119", "Ga 0.003 4.010 31.508", "Ga 5.996 2.006 17.322", "As 5.995 4.011 18.738", "Ga 8.001 0.004 20.159", "As 7.999 2.009 21.577", "Ga 1.988 6.014 22.998", "As 1.987 0.004 24.415", "Ga 3.994 4.011 25.835", "As 3.996 6.017 27.252", "Ga 5.995 2.003 28.684", "As 5.998 4.011 30.099", "Ga 0.005 0.004 31.523", "As 3.945 5.991 32.908", "Ga 5.978 2.043 34.262", "As 5.992 4.010 35.708", "Sn 7.899 0.003 37.257", "Pd 2.001 4.010 38.688", "Pd 0.042 4.010 40.809", "Pd 6.003 4.010 42.703", "Pd 7.986 2.044 38.881", "Pd 5.996 2.029 40.855", "Pd 3.983 2.013 42.710", "As 3.946 2.030 32.908", "Ga 5.978 5.977 34.261", "As 5.872 0.003 35.592", "Ga 7.881 4.008 37.305", "Pd 2.041 0.005 38.828", "Pd 0.043 0.003 40.808", "Pd 6.006 0.003 42.690", "Pd 7.987 5.976 38.880", "Pd 5.996 5.992 40.856", "Pd 3.983 6.008 42.710", "As 0.020 6.006 32.939", "Ga 1.997 2.039 34.427", "As 1.991 4.009 35.923", "Ga 4.110 0.003 37.356", "Pd 5.995 4.012 38.971", "Pd 3.945 4.010 40.803", "Pd 1.992 4.010 42.716", "Pd 4.021 2.015 38.859", "Pd 2.000 2.029 40.784", "Pd 0.004 2.005 42.703", "As 0.020 2.015 32.939", "Ga 1.996 5.979 34.427", "As 2.105 0.002 35.793", "Ga 4.115 4.011 37.316", "Pd 5.969 0.003 39.052", "Pd 3.947 0.003 40.840", "Pd 1.988 0.003 42.711", "Pd 4.020 6.007 38.861", "Pd 2.000 5.992 40.785", "Pd 0.004 6.015 42.703", "Pd 8.007 4.010 44.573", "Pd 6.001 4.010 46.432", "Pd 3.999 4.010 48.309", "Pd 1.994 4.010 50.172", "Pd 8.005 4.010 52.024", "Pd 6.000 4.010 53.895", "Pd 6.001 2.007 44.558", "Pd 4.002 2.005 46.438", "Pd 1.994 2.005 48.308", "Pd 8.004 2.007 50.171", "Pd 6.001 2.006 52.024", "Pd 3.997 2.006 53.895", "Pd 8.005 0.003 44.571", "Pd 5.999 0.003 46.429", "Pd 4.000 0.003 48.310", "Pd 1.994 0.003 50.173", "Pd 8.005 0.003 52.024", "Pd 6.000 0.003 53.895", "Pd 6.001 6.013 44.558", "Pd 4.002 6.015 46.438", "Pd 1.994 6.014 48.308", "Pd 8.004 6.013 50.171", "Pd 6.001 6.013 52.024", "Pd 3.997 6.013 53.895", "Pd 3.993 4.010 44.576", "Pd 1.993 4.010 46.443", "Pd 8.003 4.010 48.308", "Pd 6.002 4.010 50.175", "Pd 3.998 4.010 52.024", "Pd 1.993 4.010 53.895", "Pd 1.992 2.007 44.581", "Pd 7.999 2.005 46.438", "Pd 6.001 2.006 48.309", "Pd 3.998 2.007 50.172", "Pd 1.994 2.006 52.024", "Pd 8.004 2.006 53.895", "Pd 3.995 0.003 44.566", "Pd 1.995 0.003 46.440", "Pd 8.002 0.003 48.310", "Pd 6.001 0.003 50.176", "Pd 3.998 0.003 52.024", "Pd 1.993 0.003 53.895", "Pd 1.993 6.013 44.581", "Pd 7.999 6.015 46.438", "Pd 6.001 6.014 48.309", "Pd 3.998 6.013 50.172", "Pd 1.994 6.013 52.024", "Pd 8.004 6.013 53.895"]}, "notes_on_the_results": {"warnings": ["In r²SCAN a site about halfway to the interior of GaAs differs from the like site there by −0.30 eV, so that reference depends on its depth or its neighbours.", "In r²SCAN the segregation energy from GaAs changes by +0.26 eV at the lower density, so the main value isn't a lone dopant's.", "With spin, a site in the third atomic layer of GaAs kept a moment, but the metal turned magnetic too. It is given without spin, and so lies somewhat too high."]}, "run_times": ["r²SCAN relaxation in our DFT code, 16 runs (166 atoms): 485 to 1,431 s each on 16 vCPUs (AMD EPYC).", "search of the dopant's sites with the learned potential PET-MAD (166 atoms): 264 s on 16 vCPUs (AMD EPYC).", "r²SCAN single point in our DFT code, 8 runs (166 atoms): 336 to 1,403 s each on 32 vCPUs (AMD EPYC).", "HSE06 single point in our DFT code, 8 runs (166 atoms): 505 to 654 s each on 32 vCPUs (AMD EPYC).", "r²SCAN single point in our DFT code, 8 runs (166 atoms): 162 to 240 s each on 16 vCPUs (AMD EPYC).", "r²SCAN relaxation in our DFT code, 3 runs (332 atoms): 1,012 to 1,160 s each on 32 vCPUs (AMD EPYC).", "run in our DFT code that needed a larger machine, 3 runs (332 atoms): 347 to 824 s each on 32 vCPUs (AMD EPYC).", "run in our DFT code that needed a larger machine (332 atoms): 248 s on 60 vCPUs (AMD EPYC).", "r²SCAN single point in our DFT code, 3 runs (332 atoms): 554 to 829 s each on 60 vCPUs (AMD EPYC, Intel Xeon).", "r²SCAN band edges of a bulk crystal in our DFT code, 2 runs (2 atoms): 5 to 7 s each on 16 vCPUs (AMD EPYC).", "HSE06 band edges of a bulk crystal in our DFT code (2 atoms): 8 s on 16 vCPUs (AMD EPYC)."]}